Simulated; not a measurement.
{"formula": "Y3AlSi2", "space_group": "Pnma", "property": "Bader charges", "method": {"name": "r²SCAN, with Bader's analysis of the density", "program": "our DFT code", "known_error": "In our tests on over 100 crystals, our DFT code's and VASP's mean charges of an element differed by 0.01 e in the median, and by about 0.3 e at most, in perchlorates, where our DFT code's match a calculation with all the electrons."}, "notes": ["Sites are numbered by element in the order of the structure's list, and are given only where an element's atoms differ by 0.05 e or more.", "A Bader charge is not an oxidation state: in a salt it's usually smaller, and in an alloy it also counts how the atoms share the space.", "Our own script averages the atoms' charges, and gives any maximum of the density on a bond between two like atoms of a non-metal or metalloid to those atoms.", "Electrons between the atoms, as in an electride, count as an atom's unless the density has a maximum there."], "caution": "The crystal's structure or ground state is in some doubt; see the notes after the results.", "values": {"mean_charges_e": {"Y": 1.49, "Al": 0.52, "Si": -2.5}, "charges_of_unlike_sites_e": {"Y1": 1.54, "Y2": 1.45, "Y3": 1.48, "Si1": -2.46, "Si2": -2.54}, "mean_basin_volumes_Å3": {"Y": 17.9, "Al": 16.1, "Si": 34.3}}, "structure": {"cell": {"a": 11.509, "b": 4.141, "c": 11.607}, "sites": [["Y", "4c", 0.0574, 0.25, 0.1181], ["Y", "4c", 0.1971, 0.25, 0.8006], ["Y", "4c", 0.376, 0.25, 0.062], ["Al", "4c", 0.1348, 0.25, 0.3675], ["Si", "4c", 0.3107, 0.25, 0.4937], ["Si", "4c", 0.4744, 0.25, 0.8167]], "relaxed_in": "r²SCAN", "starting_structure": "a calculated one from the Alexandria database"}, "ground_state": {"method": "r²SCAN", "program": "our DFT code", "energy_above_hull_meV_per_atom": 64, "magnetic_order": "ferromagnetic", "kind_of_order_is_decided_in_this_method": false}, "notes_on_the_results": {"notes": ["The remaining notes are on the crystal's structure and ground state.", "The magnetic order is undecided, since a rougher run with opposed spins, which are slight within the atomic spheres, ended near or below parallel spins and wasn't followed up. DFT often gives a metal weak moments that the real one lacks, so this one's may not be real."]}, "run_times": {"this_property": ["Our DFT code, r²SCAN single point with Bader charges (24 atoms, 162 k-points, spin-polarised): 2.8 min on 16 vCPUs (Intel Xeon)."]}}